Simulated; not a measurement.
{"formula": "MnSn3(PO4)4", "space_group": "Pm", "property": "magnetic ground state among collinear orders", "method": {"name": "r²SCAN+U (U = 1.7 eV on Mn)", "program": "dft", "known_error": "On oxides and halides with a U in our tests, it told rightly whether a magnet has a net moment or is an antiferromagnet in 158 of 184, missed measured ordered moments by 0.3 μB on average, and gave an order to 10 of 11 that really have none. Its competing phases and elements may have used any of our builds. Put on one zero, their energies agreed within 0.13 meV per atom in nine of ten, but about one magnetic run in fifty ended in another state."}, "notes": ["The moments are spins alone, and a site's is that within a sphere whose radius is about 0.4 of its atom's shortest bond.", "The values with spin–orbit coupling rest on a further run, with no atom moved and the spins started along c. All the others leave it out.", "In our tests on oxides of divalent Mn or Ni, the gap in r²SCAN with a U was mostly too narrow, by up to 1.8 eV."], "caution": "Some of these results are doubtful; see the notes after them.", "structure": {"cell": {"a": 5.027, "b": 6.075, "c": 10.253, "beta": 89.97}, "sites": [["Mn", "1a", 0.0213, 0, -0.0004], ["Sn", "1a", 0.3587, 0, 0.4864], ["Sn", "1b", 0.5253, 0.5, 0.0615], ["Sn", "1b", 0.8657, 0.5, 0.5604], ["P", "1a", 0.5523, 0, 0.1876], ["P", "1a", 0.7713, 0, 0.6761], ["P", "1b", 0.0967, 0.5, 0.8861], ["P", "1b", 0.3445, 0.5, 0.3522], ["O", "1a", 0.0462, 0, 0.6095], ["O", "1a", 0.2576, 0, 0.1679], ["O", "1a", 0.6222, 0, 0.3351], ["O", "1a", 0.7992, 0, 0.8209], ["O", "1b", 0.1446, 0.5, 0.7433], ["O", "1b", 0.2606, 0.5, 0.208], ["O", "1b", 0.6413, 0.5, 0.3644], ["O", "1b", 0.7955, 0.5, 0.9175], ["O", "2c", 0.24, 0.3037, 0.9573], ["O", "2c", 0.2113, 0.2967, 0.42], ["O", "2c", 0.5975, 0.192, 0.616], ["O", "2c", 0.6952, 0.2004, 0.1195]], "relaxed_in": "r²SCAN+U (U = 1.7 eV on Mn)", "starting_structure": "a calculated one from the Alexandria database"}, "values": {"magnetic_order": "antiferromagnetic", "kind_of_order_is_decided_in_this_method": true, "net_moment_μB_per_formula_unit": 0.0, "site_moments_μB": {"Mn": [4.22, -4.22]}, "with_spin_orbit": {"sizes_of_spin_moments_μB": {"Mn": 4.22}}, "without_it_on_the_same_k_points": {"sizes_of_spin_moments_μB": {"Mn": 4.22}}, "list_of_orders": [{"order": "the ground state's order (spins opposed in all of the Mn–Mn pairs at 5.03 Å, all at 6.08 Å and all at 10.25 Å)", "energy_meV_per_magnetic_atom": -2.1}, {"order": "spins opposed in all of the Mn–Mn pairs at 5.03 Å, all at 6.08 Å and none at 10.25 Å", "energy_meV_per_magnetic_atom": -2.1}, {"order": "spins opposed in none of the Mn–Mn pairs at 5.03 Å, all at 6.08 Å and all at 10.25 Å", "energy_meV_per_magnetic_atom": -1.6}, {"order": "spins opposed in none of the Mn–Mn pairs at 5.03 Å, all at 6.08 Å and none at 10.25 Å", "energy_meV_per_magnetic_atom": -1.6}, {"order": "parallel spins", "energy_meV_per_magnetic_atom": 0}]}, "ground_state": {"method": "r²SCAN+U", "program": "dft", "energy_above_hull_meV_per_atom": 100}, "notes_on_the_results": {"notes": ["By their coarse meshes of k-points, the list's energies can be several meV off.", "Spins are opposed in all of the Mn–Mn pairs at 5.03 Å and in all at 6.08 Å. The spins form alternating (111) layers, 3.6 Å apart.", "This is the lowest state found from eight collinear starts. The list's distances and energies, per Mn, are from rougher runs with fewer k-points, on the structure relaxed from parallel spins. With the full k-points, and relaxed only where that promised a gain, this state lies 2.1 meV per Mn below parallel spins. Relaxing this order promised next to no gain, so its structure is the one to which the parallel start relaxed. The list leaves out further states, from −0.6 up."]}}